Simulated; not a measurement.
{"formula": "Ti2VIr", "space_group": "P4_2/mmc", "property": "relaxed structure and formation energy", "method": {"name": "r²SCAN", "program": "dft", "known_error": "On alloys and other crystals with few anions or none in our tests, it missed measured formation enthalpies by 0.05 eV per atom and volumes by 1.5% on average. Its competing phases and elements may have used any of our builds. Put on one zero, their energies agreed within 0.13 meV per atom in nine of ten, but about one magnetic run in fifty ended in another state."}, "notes": ["A learned potential took the relaxation's first steps, and DFT finished it. No distortion of lower symmetry was looked for, except any that an order of spins or orbitals brings, so the crystal may be unstable against one.", "The values with spin–orbit coupling rest on a further run, with no atom moved and the spins started along c. All the others leave it out.", "The hull is built from a list of measured and predicted phases of these elements, in the same method. Most of those were relaxed by a learned potential and then loosely by DFT, which in a few left the potential's cell as it was.", "In our tests the cohesive energies of 22 transition metals missed by 0.4 eV per atom on average, and a compound carries its elements' errors in proportion.", "The states at the Fermi level are averaged over about 0.1 eV.", "The formation energy is relative to ω-Ti (lower in r²SCAN than its usual form), bcc V and fcc Ir."], "caution": "Some of these results are doubtful; see the notes after them.", "values": {"formation_energy_eV_per_atom": -0.589, "energy_above_hull_meV_per_atom": 78, "cohesive_energy_eV_per_atom": 5.88, "band_gap_eV": 0.0, "states_at_fermi_level_per_eV_per_atom": 0.77, "unenhanced_sommerfeld_coefficient_mJ_per_K2_per_mol_of_atoms": 1.82, "density_g_per_cm3": 9.48, "volume_Å3_per_atom": 14.85, "magnetic_order": "antiferromagnetic", "kind_of_order_is_decided_in_this_method": false, "net_moment_μB_per_formula_unit": 0.0, "formation_energy_with_spin_orbit_eV_per_atom": -0.597, "band_gap_with_spin_orbit_eV": 0.0, "states_at_fermi_level_with_spin_orbit_per_eV_per_atom": 0.79, "dimensions_of_bonding": 3, "is_polar": false, "nearest_neighbours_Å": {"V–V": 2.41, "Ti–Ti": 2.46, "Ti–Ir": 2.71}, "neighbours": {"Ti": "6 Ti (1 at 2.46, 1 at 2.50 and 4 at 2.99 Å), 4 Ir (2 at 2.71 and 2 at 2.78 Å) and 4 V at 3.02 Å", "V": "2 V at 2.41 Å (180° apart), 4 Ir at 2.76 Å and 8 Ti at 3.02 Å", "Ir": "8 Ti (4 at 2.71 and 4 at 2.78 Å) and 4 V at 2.76 Å [icosahedron]"}, "lowest_mixture_of_other_formulas": [{"formula": "Ti3Ir", "space_group": "Pm-3n", "share_of_atoms": 0.444, "formation_energy_eV_per_atom": -0.614, "structure_is_from": "the Materials Project"}, {"formula": "Ti3VIr2", "space_group": "P-3m1", "share_of_atoms": 0.333, "formation_energy_eV_per_atom": -0.799, "structure_is_by_analogy": true}, {"formula": "V7Ir", "space_group": "I4/mmm", "share_of_atoms": 0.222, "formation_energy_eV_per_atom": -0.31, "structure_is_from": "Alexandria"}], "energy_above_that_mixture_meV_per_atom": 19}, "structure": {"cell": {"a": 4.962, "c": 4.824}, "sites": [["Ti", "4j", 0.2521, 0, 0], ["V", "2f", 0.5, 0.5, 0.25], ["Ir", "2c", 0, 0.5, 0]], "relaxed_in": "r²SCAN", "before_relaxation": {"source": "a calculated one from the Open Quantum Materials Database", "space_group": "P4_2/mmc", "cell": {"a": 4.944, "c": 4.848}, "sites": [["Ti", "4j", 0.2534, 0, 0], ["V", "2f", 0.5, 0.5, 0.25], ["Ir", "2c", 0, 0.5, 0]]}}, "notes_on_the_results": {"notes": ["The crystal lies 78 meV per atom above another structure of this formula, one from the Materials Project in space group Fm-3m. That structure has a formation energy of −0.667 eV per atom and 15.0 Å³ per atom, and is listed with 4 atoms in its primitive cell. On its own mesh of k-points, that structure's gap is zero in r²SCAN.", "The magnetic order is undecided, since the lowest states are too close to rank with confidence. DFT often gives a metal weak moments that the real one lacks, so this one's may not be real."]}, "run_times": {"relaxation_and_ground_state": ["The learned potential PET-OMat, first guess at the structure, which DFT may not use (8 atoms): 13 s on 4 vCPUs (AMD EPYC).", "r²SCAN single point, 14 runs: from 6 s (8 atoms, 250 k-points, light settings) to 55 s (16 atoms, 128 k-points, spin-polarised, light settings) on 4 vCPUs (AMD EPYC), summing to 6.5 min.", "r²SCAN single point, 2 runs (spin-polarised): 13 s (8 atoms, 686 k-points) and 21 s (16 atoms, 128 k-points, light settings) on 16 vCPUs (AMD EPYC).", "r²SCAN relaxation (8 atoms, 320 k-points, spin-polarised, 5 steps): 11 s on 16 vCPUs (AMD EPYC).", "r²SCAN single point with band energies (8 atoms, 686 k-points, bands at 318 k-points, spin-polarised): 25 s on 16 vCPUs (AMD EPYC).", "r²SCAN single point with density of states (8 atoms, 192 k-points, 1,536-point k-mesh for the density of states, spin-polarised): 11 s on 16 vCPUs (AMD EPYC).", "r²SCAN+SOC single point with density of states (8 atoms, 192 k-points, 1,536-point k-mesh for the density of states): 27 s on 16 vCPUs (AMD EPYC).", "Together these used 55 vCPU-minutes."]}}